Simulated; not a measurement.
{"property": "capture of carriers at a defect's level", "host": "diamond", "formula": "C", "space_group": "Fd-3m", "defect": "As on a site of C next to a vacancy of C", "symbol": "As_C–v_C", "level": "(+1/0)", "series": ["Capture at the levels of As_C–v_C in diamond", "Capture at the (+1/0) level of As_C in diamond, alone and with a neighbouring defect", "Capture at the (+1/0) level of v_C in diamond, alone and with a neighbouring defect"], "method": "Every value is calculated by DFT, and not measured, in our plane-wave PAW DFT code. Each is under its method's name: the screened hybrid HSE06; DD-r²SCAN, which is r²SCAN with a share of 1/ε∞ = 0.173 of unscreened exact exchange; the middle-range hybrid HISS; or plain r²SCAN, whose gap is too narrow. The cell has 216 sites, on r²SCAN's lattice, with a shifted 2×2×2 k-mesh and smooth cutoffs centred on 390 eV (HSE06, DD-r²SCAN, HISS and r²SCAN). Each charge's start came from a search of many sites, shapes and spins in r²SCAN and HSE06, on an earlier build. HSE06 relaxed those starts. To find two states that a downhill path joins, one charge's structure is then given the other charge and relaxed. Each method relaxed both states at those spins, and followed each along the line through the minima, with closed shells kept unpolarised. Lower electronic states were searched for at both minima's structures, and not at the other points. The points take a looser SCF tolerance than the default, which moved a test's energy by under 0.2 meV. Where the carrier leaves its orbital on the defect, the difference of the two curves is extended as a straight line. Levels have Kumagai and Oba's correction (Phys. Rev. B 89, 195205), and count from that method's own band edges. Cross-sections follow Alkauskas, Yan and Van de Walle (Phys. Rev. B 90, 075202), on each method's anharmonic curves. All take HSE06's electron–phonon coupling with the bands within 26 meV of the edge, uncorrected for the cell's charge, and a point charge's Sommerfeld factor at HSE06's harmonic mean mass. That analysis is by our own code. There is no spin–orbit coupling, dispersion term, vibrational entropy or narrowing of the gap by vibrations.", "lab_check": {"result": "This kind missed most of the marks that were set before it was compared with measurements. Only its levels passed. The figures are HSE06's, mostly for Si, Ge and GaN, and no gate oxide or silicon nitride was checked.", "levels": "Passed in HSE06 and DD-r²SCAN, and missed in the other two. 55 of 57 were found, and missed by 0.13 eV on average (10% of the gap), and by up to 0.67. DD-r²SCAN's missed by 0.13, HISS's by 0.18 and r²SCAN's by 0.28. Differences within a host missed by 0.14 eV, which is 90% of their mean size, though those over 0.2 eV had the right sign in 93% of pairs. The only three in oxides (Ga₂O₃ and ZnO) were all about 0.4 eV too shallow (34 to 71% of their depth). HSE06's gaps of GaN and AlN are 8% too narrow, and the other hybrids' 5 to 16% too wide. Oxides' gaps may be further off.", "relaxation_energies": "Missed. 20 were too large by 0.17 eV on average (53% of the measured mean), as an offset and not a factor, and the other hybrids' were larger still. In GaN about 0.07 eV of that comes from how the measured ones are defined. Changes within a host were good to 28%, and those over 0.1 eV had the right sign in 96% of pairs. Ten phonon energies were 37% too low, largely as they leave out the ions beyond the cell.", "light": "Missed. All 16 energies were too low, by 0.45 eV on average (17%; DD-r²SCAN's missed by 12% and HISS's by 11%) and by up to 1.3 in ZnO, though changes over 0.2 eV within a host all had the right sign. Ten widths in GaN were within 11% on average, but their order was unreliable.", "cross_sections": "Missed badly. 30 of 44 got a value. The 16 that release under three times their relaxation energy were off by a median factor of 10, and by up to 10⁵. The other 14 were off by a median factor of about 6,000, and by up to 10¹⁰ or more, nearly all too low, as were all 7 at attractive centres.", "barriers": "Missed. The cross-sections' own had a value for only 11, which missed by 0.02 eV on average, or as much as their size. Of the 16 classical barriers on the curves, 8 were under 0.1 eV, and the rest were 0.12 to 2.3 eV. So a high barrier or a small cross-section here doesn't show that the real capture is slow."}, "known_error": "A random sample, of 69 levels of 25 defects, was repeated in HSE06 in a cell about twice as large, at one k-point. In gaps over 2 eV the levels moved by 0.3% of the gap on average, the relaxation energies by 1.5% of their mean and the barriers by 5% of theirs. In narrower gaps those were 1.3%, 7% and 27%, the last mostly in a few cases. Cross-sections typically moved under twofold, but at worst by over 10⁵ (in Ge). By the later, fuller set of those repeats, about one in nine distances between the minima, and one in seven Huang–Rhys factors, moved by 10% or more. Searching 26 crossings in all coordinates changed their barriers by about 20% of their mean, and lowered 5 by over 0.1 eV. In a small cell, VASP's HSE06 repeated 172 sums of the two relaxation energies to 0.3% of their mean in the wider gaps, and to 0.5% in the narrower. In one more it ended in another electronic state, and was 55% higher. A barrier that rests on an extended curve is rough. Searching 61 defects again, with three times the random moves, found a lower state at 7 of their 183 stable charges (4%).", "definitions": "Q is the mass-weighted distance along the straight line from the higher charge's minimum (x = 0) to the lower's (x = 1). A charge's relaxation energy is its energy at the other's structure above its own minimum. Its phonon energy is from the cell's curvature along Q about that minimum, and its Huang–Rhys factor counts the phonons in its relaxation. A barrier on the curves is the least classical energy at which the two states meet, with the carrier at its band's edge. Tunnelling or a crossing off the line can make a real activation energy far lower, and a repulsive centre's field adds to it. Marcus's is (released − λ)²/4λ, for the mean relaxation energy λ, where the two are within twofold. A capture is inverted if it releases more than the final charge's relaxation energy. Light's energies are vertical ones, between the level and that band's edge. They're given where they lie in the gap and both charges keep the carrier on the defect, and don't show that it glows. A width is at half height, for a Gaussian. It takes one vibration along the line for all those in the cell, and so is narrower than they would give wherever soft and stiff ones both take part. A cross-section is for direct capture by many phonons alone, into one final structure, and is the coefficient over √(3kT/m), with the density-of-states mass. It leaves out capture through excited or hydrogen-like states, other vibrations, Auger capture and light, so a real one can be far larger. The carrier is taken to be in its band, though many oxides trap holes by themselves. A host's atom between the sites, with an empty site beside it, has sometimes just swung aside by about 1 Å, with its bonds whole. A small v is a vacancy.", "notes_with_values_in_HSE06_unless_they_name_another_method": ["Some of these results are doubtful; see the notes after them."], "band_gap_eV": {"HSE06": 5.29, "DD-r²SCAN": 5.59, "HISS": 6.02, "r²SCAN": 4.36}, "level_above_valence_band_eV": {"HSE06": 0.57, "DD-r²SCAN": 0.7, "HISS": 0.81, "r²SCAN": 0.23}, "distance_between_the_minima_u½Å": {"HSE06": 0.25, "DD-r²SCAN": 0.26, "HISS": 1.15, "r²SCAN": 0.19}, "longest_move_of_an_atom_Å": {"HSE06": 0.03, "DD-r²SCAN": 0.03, "HISS": 0.13, "r²SCAN": 0.02}, "states": [{"charge": 1, "net_spin_μB": 2, "structure_in_HSE06": "One As lies about midway between a 4-fold site of C and a 4-fold site of C, both empty, with 6 C at 2.02 Å.", "relaxation_energy_eV": {"HSE06": 0.09, "DD-r²SCAN": 0.09, "HISS": 0.12, "r²SCAN": 0.05}, "phonon_energy_meV": {"HSE06": 107, "DD-r²SCAN": 107, "HISS": 30, "r²SCAN": 109}, "Huang_Rhys_factor": {"HSE06": 0.81, "DD-r²SCAN": 0.85, "HISS": 3.9, "r²SCAN": 0.49}}, {"charge": 0, "net_spin_μB": 1, "structure_in_HSE06": "One As lies about midway between a 4-fold site of C and a 4-fold site of C, both empty, with 6 C at 2.00 to 2.03 Å.", "relaxation_is_a_rough_one_from_an_extended_curve_in": "r²SCAN", "relaxation_energy_eV": {"HSE06": 0.09, "DD-r²SCAN": 0.09, "HISS": 0.23, "r²SCAN": 0.05}, "phonon_energy_meV": {"HSE06": 109, "DD-r²SCAN": 110, "HISS": 40, "r²SCAN": 107}, "Huang_Rhys_factor": {"HSE06": 0.79, "DD-r²SCAN": 0.82, "HISS": 5.7, "r²SCAN": 0.47}}], "electron_capture": {"reaction": "As_C–v_C(+1) + e⁻ → As_C–v_C(0)", "centre": "attractive", "energy_released_eV": {"HSE06": 4.73, "DD-r²SCAN": 4.88, "HISS": 5.21, "r²SCAN": 4.13}, "barrier_rests_on_an_extended_curve_in": "HSE06, DD-r²SCAN, HISS and r²SCAN", "barrier_on_the_curves_eV": {"HSE06": "over 2.5", "DD-r²SCAN": "over 2.5", "HISS": "over 2.5", "r²SCAN": "over 2.5"}, "Marcus's_barrier_eV": {"HSE06": "over 2.5", "DD-r²SCAN": "over 2.5", "HISS": "over 2.5", "r²SCAN": "over 2.5"}, "emitted_light_eV": {"HSE06": 4.64, "DD-r²SCAN": 4.79, "HISS": 4.98}, "its_width_at_0_K_eV": {"HISS": 0.23}, "absorbed_light_that_frees_the_carrier_eV": {"HSE06": 4.81, "DD-r²SCAN": 4.98, "HISS": 5.33, "r²SCAN": 4.18}, "doubts_on_the_cross_section": "In HSE06 the capture releases over three times its relaxation energy, where one vibration gives far too little, and other routes usually take over. An attractive centre often captures much faster through its hydrogen-like states.", "direct_multiphonon_cross_section_at_300_K_cm²": {"HSE06": "under 1e-24", "DD-r²SCAN": "under 1e-24", "HISS": "under 1e-24", "r²SCAN": "under 1e-24"}, "in_HSE06": {"coupling_eV_per_u½Å": 0.02, "coupling_taken_at": "As_C–v_C(0)", "Sommerfeld_factor_at_300_K": 17.0}}, "hole_capture": {"reaction": "As_C–v_C(0) + h⁺ → As_C–v_C(+1)", "centre": "neutral", "energy_released_eV": {"HSE06": 0.57, "DD-r²SCAN": 0.7, "HISS": 0.81, "r²SCAN": 0.23}, "barrier_on_the_curves_eV": {"HISS": "not found, as the level stops moving"}, "Marcus's_barrier_eV": {"HSE06": 0.67, "DD-r²SCAN": 1.03, "HISS": 0.58, "r²SCAN": 0.15}, "emitted_light_eV": {"HSE06": 0.48, "DD-r²SCAN": 0.61, "HISS": 0.69, "r²SCAN": 0.18}, "its_width_at_0_K_eV": {"HSE06": 0.23, "DD-r²SCAN": 0.23, "HISS": 0.1}, "absorbed_light_that_frees_the_carrier_eV": {"HSE06": 0.65, "DD-r²SCAN": 0.79, "HISS": 1.04}, "doubts_on_the_cross_section": "In HSE06 the capture releases over three times its relaxation energy, where one vibration gives far too little, and other routes usually take over.", "direct_multiphonon_cross_section_at_300_K_cm²": {"HSE06": 6.1e-17, "DD-r²SCAN": 1.1e-17, "r²SCAN": 7.4e-16}, "its_range_among_the_hybrids_in_decades": 0.7, "in_HSE06": {"coupling_eV_per_u½Å": 0.13, "coupling_taken_at": "As_C–v_C(0)", "Sommerfeld_factor_at_300_K": 1.0, "coefficient_at_300_K_cm³_per_s": 9.1e-10, "cross_section_cm²": {"150 K": 8.2e-17, "450 K": 5.8e-17}, "its_activation_energy_near_300_K_eV": -0.01}}, "agreement_between_methods": {"the_level_lies": {"in the gap's lower half": "HSE06, DD-r²SCAN, HISS and r²SCAN"}, "the_lower_barrier_on_the_curves_is": {"the hole's": "HSE06, DD-r²SCAN and r²SCAN"}, "the_electron's_capture_is": {"inverted": "HSE06, DD-r²SCAN, HISS and r²SCAN"}, "the_hole's_capture_is": {"inverted": "HSE06, DD-r²SCAN, HISS and r²SCAN"}, "range_of_λ_among_the_hybrids_as_percent_of_its_mean": 75}, "atoms_in_HSE06": {"orbital_that_takes_the_carrier": "By Löwdin's projections at x = 0.5 and one k-point, which can make like atoms differ, it has 16% on C2 (mostly p), 16% on C5 (mostly p), 15% on C4 (mostly p) and 15% on C3 (mostly p), and 9% on the half of the atoms that is furthest from the defect.", "bonds_and_near_distances_that_change_most_Å_from_+1_to_0": ["C5–As1 2.024 → 1.998", "C2–As1 2.024 → 1.998", "C4–As1 2.024 → 1.999", "C3–As1 2.024 → 1.999", "C10–C7 1.528 → 1.518", "C9–C8 1.528 → 1.518"], "columns": "atom | place at x = 0, in Å from the defect's middle | move to x = 1, in Å | moments at x = 0 and 1, in μB", "nearest_atoms": ["As1 | 0.00 0.00 0.00 | 0.00 0.00 0.00 | 0.09 0.05", "C1 | -0.58 -1.37 1.37 | 0.00 0.00 0.00 | 0.17 0.19", "C2 | 1.37 -1.37 -0.58 | -0.03 0.01 0.00 | 0.17 0.04", "C3 | 1.37 0.58 1.37 | -0.03 0.00 -0.01 | 0.17 0.04", "C4 | -1.37 -0.58 -1.37 | 0.03 0.00 0.01 | 0.17 0.04", "C5 | -1.37 1.37 0.58 | 0.03 -0.01 0.00 | 0.17 0.04", "C6 | 0.58 1.37 -1.37 | 0.00 0.00 0.00 | 0.17 0.19", "C7 | -0.45 2.26 1.38 | -0.01 0.01 0.01 | 0.02 0.00", "C8 | 0.45 -2.26 -1.38 | 0.01 -0.01 -0.01 | 0.02 0.00", "C9 | 1.34 -3.14 -2.25 | 0.00 0.00 0.00 | 0.02 0.00", "C10 | -1.34 3.14 2.25 | 0.00 0.00 0.00 | 0.02 0.00"]}, "curves_in_HSE06": {"columns": "x | Q in u½Å | the cell's energy in eV above its own minimum, of As_C–v_C(+1) | of As_C–v_C(0). Brackets mark a point that the curve leaves out, as one charge's electrons are changing their state there or before it, and a dash one that wasn't obtained.", "points": ["-5.67 | -1.42 | 2.591 | –", "-4.12 | -1.03 | 1.393 | –", "-2.67 | -0.67 | 0.594 | –", "-1.27 | -0.32 | 0.137 | (0.258)", "0.00 | 0.00 | 0.000 | (0.086)", "0.50 | 0.13 | 0.022 | 0.022", "1.00 | 0.25 | 0.087 | 0.000", "2.26 | 0.57 | 0.448 | 0.144", "3.56 | 0.89 | 1.130 | 0.607", "4.86 | 1.22 | 2.138 | 1.407", "6.21 | 1.56 | (3.532) | 2.608"]}, "host_crystal": {"primitive_cell_Å": ["0.0000 1.7799 -1.7799", "-1.7799 -1.7799 0.0000", "0.0000 1.7799 1.7799"], "supercell_matrix": [[-3, 0, 3], [-3, 0, -3], [-3, -6, -3]], "nearest_image_Å": 10.7, "means_over_directions_in_r²SCAN": {"optical_permittivity": 5.78, "static_permittivity": 5.78}, "masses_of_one_band_and_valley_in_HSE06": {"electron": {"density_of_states": 0.48, "harmonic_mean": 0.37}, "hole": {"density_of_states": 0.61, "harmonic_mean": 0.33}}}, "notes_on_the_results": {"notes_with_values_in_HSE06_unless_they_name_another_method": ["In HSE06 and DD-r²SCAN the carrier changes its orbital on the defect between the minima. The curves keep to one orbital, so barriers beyond that change are less sure.", "In HISS the level stops moving along the line before it reaches the valence band. An excited state, which an extended curve may follow, or other motions could still take it there, so this doesn't show that holes are captured slowly."]}, "run_times": ["HSE06 relaxation and search for lower electronic states in our DFT code, 3 runs (215 atoms): 36 to 80 s each on one H100.", "HSE06 in our DFT code: both charges' relaxations, the points of both curves, and the searches for lower electronic states (215 atoms): 214 s on one H100.", "HSE06 relaxation of the perfect supercell, and band edges in the primitive cell, in our DFT code (216 atoms): 9 s on one H200.", "HSE06 electron–phonon couplings with the band edges in our DFT code (215 atoms): 171 s on one H100.", "DD-r²SCAN in our DFT code: both charges' relaxations, the points of both curves, and the searches for lower electronic states (215 atoms): 251 s on one H100.", "DD-r²SCAN relaxation of the perfect supercell, and band edges in the primitive cell, in our DFT code (216 atoms): 15 s on one H200.", "HISS in our DFT code: both charges' relaxations, the points of both curves, and the searches for lower electronic states (215 atoms): 260 s on one H100.", "HISS relaxation of the perfect supercell, and band edges in the primitive cell, in our DFT code (216 atoms): 27 s on one H200.", "r²SCAN in our DFT code: both charges' relaxations, the points of both curves, and the searches for lower electronic states (215 atoms): 1,005 s on 32 vCPUs (Intel Xeon 6975P-C).", "r²SCAN relaxation of the perfect supercell, and band edges in the primitive cell, in our DFT code (216 atoms): 27 s on 32 vCPUs (Intel Xeon)."]}